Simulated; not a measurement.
{"formula": "Na2Si2Se5", "space_group": "Cmcm", "property": "spin–orbit splittings at the band edges", "method": {"name": "r²SCAN with spin–orbit coupling", "program": "dft", "known_error": "In our tests on 11 semiconductors with no atom heavier than tellurium, r²SCAN's split-off energies were typically 5% under the measured ones (in Carrier and Wei, arXiv:cond-mat/0403409), while its gaps are usually too narrow, and its spin splittings have had only one test against measurement (Sakano et al., arXiv:1205.3005)."}, "notes": ["The bands, and so the gap, were made self-consistent with spin–orbit coupling, with no atom moved.", "The crystal has an inversion, which with time reversal keeps every level twofold, so no band's spins are split.", "Coordinates of k are in the reciprocal axes of the conventional cell.", "The remaining notes are on the crystal's structure and ground state.", "The gap in r²SCAN+rVV10 is typically 20 to 30% too narrow, by our tests."], "structure": {"cell": {"a": 13.348, "b": 13.064, "c": 10.853}, "sites": [["Na", "8e", 0.1506, 0, 0], ["Na", "8g", 0.1705, 0.2453, 0.25], ["Si", "8f", 0, 0.2529, 0.5816], ["Si", "8g", 0.1352, 0.5478, 0.25], ["Se", "4c", 0, 0.4422, 0.25], ["Se", "4c", 0, 0.8511, 0.25], ["Se", "8f", 0, 0.1548, 0.0842], ["Se", "8g", 0.2282, 0.9535, 0.25], ["Se", "16h", 0.1426, 0.3516, 0.5762]], "relaxed_in": "r²SCAN+rVV10", "starting_structure": "a calculated one from the Materials Project"}, "values": {"r²SCAN_gap_without_the_coupling_eV": 2.98, "r²SCAN_gap_with_the_coupling_eV": 2.95, "valence_top_at": "near k = (0, 0.67, 0)", "conduction_bottom_at": "zone-boundary point k = (1, 0, 0)", "valence_spin_splitting_meV": 0, "valence_spin_splitting_coefficient_α_eV_Å": 0, "conduction_spin_splitting_meV": 0, "conduction_spin_splitting_coefficient_α_eV_Å": 0}, "ground_state": {"method": "r²SCAN+rVV10", "program": "dft", "energy_above_hull_meV_per_atom": 0, "magnetic_order": "none"}, "notes_on_the_results": {"notes": ["Without the coupling, neither edge is a threefold level that lies clear of the other bands, so no split-off energy is given."]}, "run_times": {"this_property": ["r²SCAN single point (36 atoms, 16 k-points): 27 s on 4 vCPUs (AMD EPYC).", "r²SCAN single point (36 atoms, 48 k-points): 15 s on 16 vCPUs (AMD EPYC).", "r²SCAN single point with band energies, 3 runs (36 atoms, 16 k-points): from 21 s (bands at 16 k-points) to 32 s (bands at 36 k-points) on 16 vCPUs (AMD EPYC), summing to 83 s.", "r²SCAN+SOC single point with band energies (36 atoms, 16 k-points, with a search for the band edges over many further k-points): 73 s on 16 vCPUs (AMD EPYC).", "Together these used 47 vCPU-minutes."]}}